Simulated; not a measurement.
{"step": "ZrCpCl2* + Al(CH3)2Cl2* → Zr(CH3)CpCl2* + Al(CH3)Cl2*", "abbreviations": {"Cp": "cyclopentadienyl, C5H5"}, "face": "D0₂₃-ZrAl₃(110)", "about": "Part of a network of reactions for the thermal atomic layer deposition of ZrAl3 on itself. The slab was cut from the crystal at rev-vdW-DF2's lattice (a = 4.007, c = 17.296 Å), and is 8.6 Å thick, with its lowest 57% of atoms held and Al outermost. In rev-vdW-DF2 it had the lowest surface energy of 26 endings of 5 low-index faces that aren't polar, each in its smallest cell, at chemical potentials midway between those of the film's equilibria with its two neighbouring solids. In rev-vdW-DF2's tests of this slab with Cl, CO and an adatom, a finer k-mesh than the energies' moved an energy of adsorption by up to 0.03 eV (1.9%), a wider cell (where the site was the same) by 0.01 eV (0.7%), and more held layers by 0.05 eV (3.6%), where the percentages are of those energies' mean size. The film is taken to be this form of the crystal, though it may grow in another, or be amorphous.", "method": "Plane-wave PAW DFT in our DFT code. rev-vdW-DF2 made the structures and vibrations, from starts that learned potentials proposed, and r²SCAN+rVV10, optB88-vdW and RPBE are single points on those structures. optB88-vdW is close kin to rev-vdW-DF2, so their agreement shows little, and RPBE has no dispersion, so it binds large fragments too weakly. A star marks what is adsorbed. Each fragment is alone in its cell on a clean face, where a film that grows is crowded and rough. Energies are electronic, with no zero-point energy unless they say so. The slab is Al110Zr30, with its lowest 80 atoms held, in a cell of 2.45 nm² by 27.5 Å, with a dipole correction. Its k-mesh is 2×2 shifted for structures and 2×2 shifted for energies, which are extrapolated from a Gaussian smearing of 0.2 eV. Each energy had a search for lower electronic states. rev-vdW-DF2's also tested for a magnet, and the other methods have spin only where it found one. Wavenumbers are with the slab held still, so by the reduced mass the stretch of a bond to one of its atoms is too low, by up to about half where that atom is much the lighter. Reactants and products are each at their lowest found, and apart, from runs that aren't among those timed here. Atoms count as bonded within 1.22 times the sum of their covalent radii plus 0.1 Å, and hollows of different stacking aren't told apart.", "search": "The learned potential PET-MAD began 36 scans and 80 guesses with the bonds half made, and refined the lowest, which it also tried at 24 other places. Another learned potential climbed from 32 copies of the lowest tops. DFT tried 2 of the lowest paths, and a lower one may exist. Moves between sites and conformers are taken to be faster than the step. One calculator jumped between all these structures, which is the likely cause of any warning on its trajectory's energy.", "known_errors": ["Against 15 barriers of small molecules on Ru, Rh, Ir and NiAl, derived from measurements (three are those of functionals that match molecular beams, one of them RPBE), the mean absolute error was 0.41 eV (46% of the mean size) in rev-vdW-DF2, 0.50 (55%) in r²SCAN+rVV10, 0.35 (39%) in optB88-vdW and 0.16 (18%) in RPBE. On average rev-vdW-DF2 put the 7 from the gas 0.56 eV (77%) too low, the 5 splittings on the surface 0.29 eV (31%) too low and the 3 recombinations 0.28 eV (22%) too high. In rev-vdW-DF2, 29 differences between them of over 0.2 eV (0.87 on average) were 58% off, and 86% had the right sign. So rev-vdW-DF2 missed our pass mark (0.2 eV and 25%, with differences under 50% off and 85% right in sign). RPBE met it. Trends between faces are barely tested. No measured case had a halogen, a precursor or a large ligand, or was on Mo or a silicide.", "In all 26 whole reactions that were checked against tabulated enthalpies (of metal halides, carbonyls and RuO₄), all four methods put the way from the gaseous precursor to the film too far uphill, by a mean 1.6 to 1.9 eV a molecule (47% to 57% of the mean size). Their spread doesn't show this error, and how it's shared among the steps is unknown.", "A random 162 steps were searched again on PET-MAD alone, about three times as hard and from another seed. In rev-vdW-DF2 its top was over 0.1 eV lower (about 14% of a typical barrier) in 24, and that much higher in 11. Only 10 of the lower ones were converged saddles that lead to the products, and those were at most 0.5 eV lower.", "As a test of the program alone, VASP made r²SCAN+rVV10 single points on the same structures for 1099 steps of smaller fragments without spin. Its barriers differed from our DFT code's by a mean 0.004 eV (0.6% of their mean size), and by at most 0.03."], "outcome": "The top is a saddle that was converged on DFT's forces, with a negative curvature along its mode. DFT relaxations from its two sides gave the structures before and after it. Those could stop at 0.05 eV/Å, so either may be a shelf and no true minimum.", "top_above_the_reactants_eV": {"rev-vdW-DF2": 1.65, "r²SCAN+rVV10": 1.7, "optB88-vdW": 1.65, "RPBE": 1.8, "range": "0.15 eV, 9% of their mean size (0.05 eV without RPBE)"}, "reaction_energy_eV": {"rev-vdW-DF2": 0.05, "r²SCAN+rVV10": 0.0, "optB88-vdW": 0.15, "RPBE": 0.46, "range": "0.46 eV, 279% of their mean size (0.15 eV without RPBE)", "signs": "too near zero to tell"}, "rates": {"about": "By transition-state theory, at kT/h over the highest in free energy of the top and the two sides, with no tunnelling, diffusion or count of equivalent paths. Where two fragments meet, a constant is per site, and is to be multiplied by both coverages. The adsorbate's atoms vibrate harmonically on a rigid slab, with imaginary modes and those under 50 cm⁻¹ raised to that, which understates the entropy of what is loosely bound.", "°C": [200, 300, 400], "forward": {"rev-vdW-DF2_zero_point_change_to_the_top_eV": 0.01, "rev-vdW-DF2_prefactor_over_the_top_at_300_°C_per_s": "1.1e+12", "log10_rate_constant_per_s": {"rev-vdW-DF2": [-5.7, -2.6, -0.4], "r²SCAN+rVV10": [-6.2, -3.0, -0.8], "optB88-vdW": [-5.7, -2.6, -0.4], "RPBE": [-7.2, -3.8, -1.5], "range": [1.5, 1.2, 1.1], "range_without_RPBE": [0.5, 0.4, 0.4]}}, "backward": {"rev-vdW-DF2_zero_point_change_to_the_top_eV": 0.01, "rev-vdW-DF2_prefactor_over_the_top_at_300_°C_per_s": "1.5e+13", "log10_rate_constant_per_s": {"rev-vdW-DF2": [-4.1, -1.1, 1.0], "r²SCAN+rVV10": [-5.1, -1.9, 0.4], "optB88-vdW": [-3.0, -0.1, 1.8], "RPBE": [-1.3, 1.3, 3.0], "range": [3.8, 3.2, 2.6], "range_without_RPBE": [2.1, 1.8, 1.4]}}}, "in_rev-vdW-DF2": {"apart": {"ZrCpCl2*": "Zr to 5 Al; Cl to 1 Al (×2)", "Al(CH3)2Cl2*": "Cl to 1 Al (×2)", "Al(CH3)Cl2*": "Al to 4 Al and 1 Zr; Cl to 1 Al (×2)", "Zr(CH3)CpCl2*": "Zr to 4 Al and 1 Zr; C to 1 Al; Cl to 1 Al (×2)"}, "along_the_path": {"before": {"eV_against_the_top_on_the_structures_mesh": -1.13, "parting_Al14–C19_Å": 1.98, "forming_Zr1–C19_Å": 5.56, "bonded": "Zr to 5 Al; Cl to 1 Al (×3)"}, "top": {"eV_against_the_top_on_the_structures_mesh": 0.0, "parting_Al14–C19_Å": 3.54, "forming_Zr1–C19_Å": 2.74, "bonded": "Zr to 4 Al; Cl to 1 Al (×2); C to 1 Al"}, "after": {"eV_against_the_top_on_the_structures_mesh": -0.92, "parting_Al14–C19_Å": 5.19, "forming_Zr1–C19_Å": 2.7, "bonded": "Zr to 4 Al; Cl to 1 Al (×4); Al to 1 Al; C to 1 Al"}}, "at_the_top": {"bonds_to_the_slab_Å": {"Zr1–Al(s)": [2.9, 3.05, 3.12, 3.31], "Cl12–Al(s)": [2.29], "Cl13–Al(s)": [2.35], "C19–Al(s)": [2.1]}, "own_bonds_Å": {"Zr1–C2": 2.5, "Zr1–C4": 2.56, "C2–C4": 1.43, "Zr1–C6": 2.58, "C4–C6": 1.41, "Zr1–C8": 2.54, "C6–C8": 1.42, "Zr1–C10": 2.52, "C2–C10": 1.42, "C8–C10": 1.42, "Zr1–Cl12": 2.69, "Zr1–Cl13": 2.71, "Al14–C15": 1.94, "Zr1–C19": 2.74, "Al14–Cl23": 2.11, "Al14–Cl24": 2.13}, "bader_charge_e": -1.24, "bader_charges_e": {"Zr1": 1.61, "C2": -0.17, "C4": -0.18, "C6": -0.11, "C8": -0.14, "C10": -0.13, "Cl12": -0.81, "Cl13": -0.8, "Al14": 2.27, "C15": -0.76, "C19": -0.74, "Cl23": -0.81, "Cl24": -0.84}, "work_function_eV": {"clean": 4.21, "with_it": 4.04}, "largest_move_of_a_slab_atom_Å": 0.19, "wavenumbers_cm-1": "28i 23 28 31 43 51 54 61 71 77 92 96 109 122 144 146 151 158 165 187 193 210 220 240 263 276 298 324 387 397 515 570 590 595 654 674 680 698 786 800 812 830 832 895 911 1003 1013 1054 1060 1125 1151 1185 1249 1360 1367 1376 1390 1393 1400 1422 1432 2833 2932 2986 3008 3025 3055 3092 3131 3136 3159 3164", "structure_Å": "Zr1 0.00 0.00 1.79; C2 -1.68 1.35 3.05; H3 -2.68 1.46 2.62; C4 -0.59 2.25 2.85; H5 -0.63 3.21 2.34; C6 0.51 1.77 3.60; H7 1.49 2.22 3.64; C8 0.11 0.58 4.26; H9 0.74 -0.04 4.90; C10 -1.25 0.34 3.95; H11 -1.86 -0.47 4.34; Cl12 2.64 0.11 2.30; Cl13 0.75 -2.58 2.17; Al14 -4.63 -3.43 3.75; C15 -3.38 -4.91 3.69; H16 -3.78 -5.76 3.13; H17 -2.42 -4.61 3.24; H18 -3.17 -5.24 4.72; C19 -2.24 -1.57 1.92; H20 -3.05 -0.91 2.27; H21 -2.69 -2.52 1.55; H22 -1.63 -1.91 2.77; Cl23 -4.33 -1.74 4.97; Cl24 -6.63 -3.58 3.03; Al(s) 0.45 -0.33 -1.28; Al(s) 2.75 0.74 0.10; Al(s) 0.30 2.26 0.01; Al(s) -1.92 -1.38 -0.15; Al(s) 0.56 -2.92 -0.15"}}, "notes": ["Whatever has over nine atoms other than H is in a wider cell than the rest. Each energy is taken against its own cell's clean slab."], "run_times": ["a search for a fragment's poses with the learned potential PET-MAD (153 atoms): 1,235 s on 16 vCPUs (AMD EPYC).", "a search for a step's saddles with the learned potential PET-MAD (164 atoms): 9,456 s on 16 vCPUs (Intel Xeon).", "rev-vdW-DF2 search for a saddle and its ends in our DFT code, with the learned potential PET-MAD choosing the steps, 2 runs (164 atoms): 1,735 to 2,232 s each on 16 vCPUs (AMD EPYC).", "rev-vdW-DF2 relaxation of a slab in our DFT code (140 atoms): 65 s on 16 vCPUs (AMD EPYC).", "rev-vdW-DF2 single point on a slab in our DFT code, with a search for lower electronic states, 3 runs (140 to 164 atoms): 54 to 1,288 s each on 16 vCPUs (AMD EPYC, Intel Xeon).", "r²SCAN+rVV10 single point on a slab in our DFT code, with a search for lower electronic states, 2 runs (140 to 164 atoms): 271 to 318 s each on 16 vCPUs (Intel Xeon).", "optB88-vdW single point on a slab in our DFT code, with a search for lower electronic states, 2 runs (140 to 164 atoms): 76 to 87 s each on 16 vCPUs (AMD EPYC, Intel Xeon).", "RPBE single point on a slab in our DFT code, with a search for lower electronic states, 2 runs (140 to 164 atoms): 33 to 118 s each on 16 vCPUs (AMD EPYC).", "searches for saddles and their ends with a learned potential, and not DFT (164 atoms): 38 s on one shared H100.", "rev-vdW-DF2 force constants of an adsorbate by finite differences in our DFT code, 4 runs (164 atoms): 1,213 to 2,531 s each on 16 vCPUs (AMD EPYC, Intel Xeon)."]}